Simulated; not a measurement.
{"material": "amorphous SiO₂/largely crystalline HfO₂ with an oxide layer of 75% Sc and 25% La", "family": "dipole layers between amorphous silica and largely crystalline hafnia", "design": {"dopant": "La", "codopant": "Sc", "share": 75}, "added_cations_1e14_per_cm2": {"La": 1.81, "Sc": 5.44}, "method": "Learned potentials made this structure. NEP89 quenched the two films, and PET-MAD relaxed them, and then, with every mass set to 25 u, melted the middle of the stack at 5000 K, held it at 3200 K for 4.5 ps, cooled it to 1400 K in 9 ps and then to 100 K, and relaxed it. r²SCAN at 500 eV (PAW, Γ point, dipole correction) then relaxed it for up to 12 steps, towards 0.12 eV/Å. Atoms tagged 0 stayed where the potentials put them, and those tagged 2 moved as one body. The undoped stacks' and crystalline oxides' values were calculated beforehand in the DFT code, with the same PAW files. A threshold shift is the vacuum step of a blank, which is the same stack with a layer of HfO₂, less this stack's.", "check_against_measurements": "This method missed its check: for six elements, differences between mean shifts were 0.32 V off, where 0.25 was allowed and predicting no change gives 0.44. That supports a large change's direction, and not its size. The other quantities are unchecked. Measured with Sc alone, in other stacks: −0.05 V for a whole film of its oxide, with fixed charge taken out (Adachi et al., ECS Transactions 11(4), 157, 2007).", "limits": "There is no silicon channel, gate metal or fixed charge, and the layer was put at the interface by hand. The potentials have no explicit long-range electrostatics. PET-MAD's energies favour large dipoles more than r²SCAN's do, so it probably exaggerates differences between layers. The slab's free faces can set its gap. The melt's height is fixed by an assumed volume for each oxide, which the added thickness mostly repeats.", "note": "This is one small glass. Its step scatters from glass to glass by 0.6 to 1.2 V, depending on the layer, so only the mean of many is a prediction. A state's shares are as the DFT code divides it among the atoms, and another division would give other shares.", "zero_of_the_shifts": "The blank only adds HfO₂ to HfO₂, which should shift nothing, yet its vacuum step lies 0.26 ± 0.05 V from that of the stack with no layer, for an unknown cause. So the zero of these shifts is unsure by about that much, and those from the blank were mostly more negative than the measured ones.", "threshold_shift_of_all_cells_V": {"mean": -0.344, "standard_error": 0.061, "cells": 128, "mean_from_the_stack_with_no_layer": -0.079}, "r2SCAN": {"vacuum_step_hafnia_less_silica_eV": -1.912, "slab_gap_eV": 3.938, "highest_filled_state_shares": {"O": 0.95, "Si": 0.03, "Hf": 0.0, "La": 0.02, "Sc": 0.0}, "lowest_empty_state_shares": {"O": 0.39, "Si": 0.0, "Hf": 0.6, "La": 0.0, "Sc": 0.02}, "threshold_shift_V": 0.272, "largest_force_left_eV_per_angstrom": 0.087, "dopants": {"La": {"effective_coordination_number": 4.63, "oxygen_bond_angstrom": 2.39, "share_of_its_oxygens_on_Si": 0.73, "share_of_its_oxygens_on_Hf": 0.55}, "Sc": {"effective_coordination_number": 5.12, "oxygen_bond_angstrom": 2.072, "share_of_its_oxygens_on_Si": 0.17, "share_of_its_oxygens_on_Hf": 0.86}}, "Si_O_Si_bridges": 42, "oxygens_on_one_Si": 12, "O_O_bonds": 0}, "HSE06_on_that_structure": {"vacuum_step_hafnia_less_silica_eV": -2.062, "slab_gap_eV": 5.001}, "structure_from_the_learned_potentials": {"cell_angstrom": [10.5, 10.5, 29.0], "elements": "O O Si O Si O Si O O O O Si O Si O O Si O O O O O O Si O O O O Si O O O Si Si Si O O Si O O Si O Si O O Si Si O O Si O Si Si O Si Si O O O O O O O O O O O Si O O Si Si O O Hf Hf O O O Hf Hf O O O O Hf Hf O Hf O Hf Hf O O O O O O O Hf Hf O O O O O O O O O Hf Hf O O O Hf Hf O O Hf O Hf O O O O Hf O Hf Hf O Hf Hf O O O O O Hf O Hf O O O O O La O O O O Sc O O Sc O O Sc Sc O Sc O Sc La", "tags": "00001100111011010101000000110000100001011011001110101111010001100100101011122122111212212221211121221111211112211212122221222111222112221212122111111111111111111111", "positions_angstrom": [[2.664, 7.051, 7.587], [5.564, 3.476, 8.058], [6.219, 0.589, 7.088], [2.446, 10.055, 8.998], [3.52, 8.704, 13.167], [8.751, 1.543, 10.484], [6.163, 3.412, 6.558], [1.375, 8.033, 5.554], [8.739, 6.958, 15.027], [6.619, 7.053, 10.247], [9.782, 9.284, 15.002], [8.824, 4.387, 7.376], [5.574, 6.243, 12.356], [5.611, 2.682, 11.537], [7.292, 1.156, 8.2], [0.782, 5.381, 11.022], [5.41, 6.345, 6.064], [4.019, 6.978, 9.984], [6.736, 7.254, 5.755], [0.121, 10.188, 10.148], [0.376, 8.959, 7.806], [8.032, 5.595, 8.056], [9.531, 3.603, 8.616], [0.558, 3.048, 8.638], [3.46, 4.846, 8.637], [6.916, 9.828, 6.354], [3.27, 10.254, 13.551], [4.663, 3.511, 10.497], [0.179, 8.973, 6.207], [4.008, 6.889, 5.37], [3.392, 2.081, 8.658], [5.607, 4.732, 5.74], [0.671, 3.823, 11.522], [7.649, 8.38, 6.546], [3.836, 6.4, 8.514], [9.908, 4.815, 6.235], [5.872, 1.86, 6.091], [9.243, 0.009, 10.878], [5.21, 6.528, 7.663], [1.086, 7.833, 10.085], [8.263, 3.313, 12.914], [7.77, 8.082, 8.156], [5.149, 7.172, 11.131], [9.14, 6.732, 10.118], [9.162, 8.438, 5.908], [3.307, 0.58, 8.036], [7.839, 6.829, 9.145], [10.067, 7.28, 12.386], [9.652, 3.609, 12.108], [0.934, 4.253, 6.13], [1.641, 3.4, 12.731], [4.21, 3.451, 8.922], [7.373, 0.921, 9.808], [4.536, 8.518, 11.885], [1.053, 9.237, 9.245], [5.78, 8.874, 15.058], [0.987, 2.714, 5.508], [2.168, 7.865, 13.217], [1.383, 4.032, 7.659], [1.86, 5.415, 5.496], [4.829, 0.07, 7.784], [1.016, 2.962, 10.174], [9.296, 10.156, 12.429], [2.594, 0.757, 6.581], [7.766, 3.491, 6.576], [7.012, 3.491, 11.881], [0.278, 0.039, 5.701], [2.464, 6.873, 5.967], [4.381, 8.172, 14.569], [0.528, 1.597, 7.89], [0.09, 6.84, 10.916], [1.073, 1.298, 6.36], [6.064, 1.381, 10.615], [7.858, 3.72, 19.427], [8.979, 5.4, 19.444], [2.586, 8.766, 23.209], [1.115, 8.77, 21.816], [5.075, 3.402, 19.961], [9.086, 8.778, 21.608], [2.588, 1.765, 23.208], [9.183, 1.948, 19.482], [9.995, 0.0, 19.884], [7.603, 6.876, 19.884], [1.44, 0.018, 23.63], [8.243, 1.926, 13.744], [2.587, 5.263, 23.206], [0.004, 3.516, 22.093], [2.2, 0.037, 16.629], [7.84, 5.268, 23.193], [3.885, 7.015, 23.579], [5.25, 7.017, 22.103], [3.871, 1.729, 19.508], [3.884, 0.016, 23.584], [10.305, 3.623, 19.943], [6.881, 9.13, 13.876], [4.798, 8.782, 17.866], [9.087, 1.767, 21.611], [6.446, 7.87, 16.158], [1.118, 5.265, 21.81], [5.248, 0.017, 22.106], [1.168, 3.579, 17.622], [4.792, 7.048, 19.887], [7.409, 8.968, 18.375], [2.322, 5.56, 18.26], [3.832, 8.771, 21.623], [2.339, 3.299, 16.007], [10.35, 6.992, 19.856], [2.626, 3.157, 18.977], [10.203, 3.401, 15.954], [6.362, 8.768, 21.81], [5.251, 3.516, 22.103], [1.015, 10.354, 18.234], [2.466, 0.258, 19.538], [6.364, 1.765, 21.816], [1.602, 7.624, 16.106], [0.005, 7.017, 22.092], [6.214, 0.001, 17.657], [9.137, 7.02, 23.561], [6.694, 0.015, 23.628], [7.839, 8.768, 23.195], [9.09, 5.269, 21.608], [6.244, 7.113, 18.328], [1.44, 3.517, 23.63], [9.135, 0.02, 23.571], [3.836, 1.764, 21.622], [10.085, 8.72, 17.814], [8.531, 8.399, 16.436], [2.182, 8.49, 18.479], [7.842, 1.766, 23.199], [0.002, 0.02, 22.096], [3.884, 3.512, 23.579], [8.422, 10.498, 14.16], [6.399, 3.342, 18.113], [6.364, 5.268, 21.809], [6.695, 3.52, 23.624], [1.442, 7.014, 23.624], [7.499, 1.404, 18.484], [9.135, 3.518, 23.564], [1.004, 6.965, 17.899], [3.836, 5.263, 21.623], [8.93, 5.006, 15.891], [1.118, 1.768, 21.814], [6.696, 7.019, 23.623], [7.707, 10.311, 16.176], [7.858, 9.88, 10.205], [8.173, 6.417, 17.528], [3.776, 1.559, 14.664], [8.179, 4.587, 13.951], [4.904, 2.282, 12.915], [5.138, 0.028, 19.881], [5.166, 10.246, 15.772], [1.063, 3.888, 14.575], [0.341, 5.633, 14.8], [10.29, 5.211, 17.735], [8.936, 8.568, 19.622], [0.211, 1.752, 18.086], [7.415, 3.861, 16.567], [3.879, 5.079, 19.441], [3.157, 8.865, 16.428], [5.457, 5.224, 18.091], [3.785, 8.954, 19.613], [5.018, 1.762, 17.731], [0.496, 7.553, 14.241], [7.746, 6.663, 12.847]]}, "structure_after_r2SCAN": {"cell_angstrom": [10.5, 10.5, 29.0], "elements": "O O Si O Si O Si O O O O Si O Si O O Si O O O O O O Si O O O O Si O O O Si Si Si O O Si O O Si O Si O O Si Si O O Si O Si Si O Si Si O O O O O O O O O O O Si O O Si Si O O Hf Hf O O O Hf Hf O O O O Hf Hf O Hf O Hf Hf O O O O O O O Hf Hf O O O O O O O O O Hf Hf O O O Hf Hf O O Hf O Hf O O O O Hf O Hf Hf O Hf Hf O O O O O Hf O Hf O O O O O La O O O O Sc O O Sc O O Sc Sc O Sc O Sc La", "tags": "00001100111011010101000000110000100001011011001110101111010001100100101011122122111212212221211121221111211112211212122221222111222112221212122111111111111111111111", "positions_angstrom": [[2.664, 7.051, 7.587], [5.564, 3.476, 8.058], [6.219, 0.589, 7.088], [2.446, 10.055, 8.998], [3.736, 8.926, 12.997], [8.839, 1.614, 10.362], [6.163, 3.412, 6.558], [1.375, 8.033, 5.554], [9.027, 7.302, 14.819], [6.677, 7.06, 10.216], [10.046, 9.645, 14.864], [8.824, 4.387, 7.376], [5.649, 6.414, 12.367], [5.749, 2.858, 11.49], [7.292, 1.156, 8.2], [0.906, 5.436, 10.94], [5.41, 6.345, 6.064], [4.057, 6.976, 9.986], [6.736, 7.254, 5.755], [0.162, 10.193, 10.094], [0.376, 8.959, 7.806], [8.032, 5.595, 8.056], [9.531, 3.603, 8.616], [0.558, 3.048, 8.638], [3.46, 4.846, 8.637], [6.916, 9.828, 6.354], [3.48, 10.451, 13.442], [4.694, 3.572, 10.482], [0.179, 8.973, 6.207], [4.008, 6.889, 5.37], [3.392, 2.081, 8.658], [5.607, 4.732, 5.74], [0.802, 3.887, 11.448], [7.649, 8.38, 6.546], [3.836, 6.4, 8.514], [9.908, 4.815, 6.235], [5.872, 1.86, 6.091], [9.324, 0.108, 10.816], [5.21, 6.528, 7.663], [1.182, 7.828, 9.994], [8.385, 3.593, 12.774], [7.77, 8.082, 8.156], [5.218, 7.247, 11.078], [9.2, 6.751, 10.085], [9.162, 8.438, 5.908], [3.307, 0.58, 8.036], [7.884, 6.825, 9.124], [10.214, 7.435, 12.259], [9.785, 3.693, 11.976], [0.934, 4.253, 6.13], [1.796, 3.508, 12.652], [4.21, 3.451, 8.922], [7.423, 0.977, 9.802], [4.736, 8.707, 11.707], [1.08, 9.238, 9.211], [6.017, 9.157, 14.865], [0.987, 2.714, 5.508], [2.391, 8.082, 13.001], [1.383, 4.032, 7.659], [1.86, 5.415, 5.496], [4.829, 0.07, 7.784], [1.103, 2.972, 10.14], [9.497, 10.359, 12.369], [2.594, 0.757, 6.581], [7.766, 3.491, 6.576], [7.141, 3.722, 11.725], [0.278, 0.039, 5.701], [2.464, 6.873, 5.967], [4.638, 8.406, 14.386], [0.528, 1.597, 7.89], [0.183, 6.87, 10.826], [1.073, 1.298, 6.36], [6.172, 1.503, 10.649], [8.212, 4.051, 19.163], [9.3, 5.747, 19.186], [2.962, 9.104, 22.937], [1.492, 9.107, 21.544], [5.435, 3.73, 19.704], [9.463, 9.115, 21.336], [2.964, 2.102, 22.936], [9.51, 2.28, 19.217], [10.345, 0.333, 19.633], [7.929, 7.207, 19.651], [1.817, 0.356, 23.358], [8.326, 2.243, 13.655], [2.963, 5.6, 22.934], [0.38, 3.854, 21.821], [2.505, 0.378, 16.394], [8.217, 5.606, 22.921], [4.261, 7.353, 23.307], [5.626, 7.355, 21.831], [4.203, 2.078, 19.246], [4.26, 0.354, 23.312], [10.672, 3.957, 19.648], [7.112, 9.447, 13.697], [5.089, 9.078, 17.632], [9.463, 2.105, 21.339], [6.726, 8.153, 15.941], [1.495, 5.603, 21.538], [5.624, 0.354, 21.834], [1.456, 3.935, 17.473], [5.127, 7.379, 19.644], [7.701, 9.287, 18.16], [2.632, 5.911, 18.035], [4.209, 9.108, 21.351], [2.653, 3.653, 15.891], [10.688, 7.328, 19.606], [2.962, 3.523, 18.794], [10.523, 3.744, 15.75], [6.739, 9.106, 21.538], [5.627, 3.854, 21.831], [1.328, 10.681, 17.994], [2.809, 0.6, 19.269], [6.741, 2.103, 21.544], [1.88, 7.974, 15.862], [0.382, 7.355, 21.82], [6.481, 0.317, 17.474], [9.514, 7.358, 23.289], [7.07, 0.353, 23.356], [8.216, 9.106, 22.923], [9.467, 5.607, 21.336], [6.549, 7.429, 18.092], [1.816, 3.855, 23.358], [9.512, 0.358, 23.299], [4.213, 2.102, 21.35], [10.39, 9.049, 17.586], [8.815, 8.724, 16.233], [2.483, 8.828, 18.229], [8.218, 2.104, 22.927], [0.378, 0.358, 21.824], [4.261, 3.85, 23.307], [8.629, 10.846, 14.043], [6.737, 3.662, 17.86], [6.741, 5.606, 21.537], [7.072, 3.858, 23.352], [1.819, 7.352, 23.352], [7.811, 1.728, 18.26], [9.511, 3.856, 23.292], [1.31, 7.299, 17.645], [4.213, 5.601, 21.351], [9.239, 5.348, 15.65], [1.495, 2.106, 21.542], [7.072, 7.357, 23.351], [7.938, 10.618, 16.0], [7.9, 9.945, 10.262], [8.486, 6.746, 17.307], [3.909, 1.814, 14.591], [8.394, 4.926, 13.736], [5.136, 2.537, 12.926], [5.485, 0.364, 19.599], [5.396, 10.512, 15.586], [1.411, 4.266, 14.439], [0.615, 5.98, 14.623], [10.597, 5.568, 17.494], [9.251, 8.898, 19.372], [0.529, 2.073, 17.837], [7.75, 4.178, 16.334], [4.209, 5.403, 19.183], [3.441, 9.178, 16.174], [5.775, 5.544, 17.839], [4.089, 9.286, 19.354], [5.32, 2.107, 17.462], [0.697, 7.894, 14.028], [7.842, 7.021, 12.703]]}, "run_times": ["melt and quench of 2 cells with the learned potential PET-MAD, 64 runs (164 atoms): 1,986 to 5,424 s each on 4 vCPUs (AMD EPYC, Intel Xeon).", "r²SCAN relaxation, 128 runs (164 atoms): 110 to 802 s each on 16 vCPUs (AMD EPYC, Intel Xeon).", "HSE06 single point, 4 runs (164 atoms): 373 to 626 s each on 16 vCPUs (AMD EPYC, Intel Xeon)."]}